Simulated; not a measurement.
{"formula": "HoScS3", "space_group": "Pnma", "property": "electric field gradients and quadrupole couplings", "method": {"name": "r²SCAN", "program": "our DFT code", "known_error": "In our tests on 74 crystals, 83 quadrupole couplings of various elements lay typically 10% from the measured ones, and within 25% four times in five, though small ones can be far off."}, "notes": ["The gradients are for atoms at rest. Vzz is the tensor's principal value of largest size. A coupling is the size of eQVzz/h, for the isotope's tabulated quadrupole moment Q (Stone, IAEA, INDC(NDS)-0833, 2021). A site's number counts its element's sites in the structure's order.", "Any hyperfine field from the 4f moments of Ho is left out.", "The remaining notes are on the crystal's structure and ground state.", "Ho is calculated as trivalent, with its 4f electrons held in the core, so their moment and levels are left out. Its PAW file is pslibrary's, regenerated with an added f projector that was set by agreement with VASP.", "The gap in r²SCAN is usually too narrow, but the 4f levels that are left out, above all Pr's and Tb's, can really lie inside a wide gap, and make the real one narrower still."], "values": {"sites": {"Ho": {"Vzz_1e21_V_per_m2": null}, "Sc": {"Vzz_1e21_V_per_m2": -1.51, "asymmetry": 0.51, "Vzz_axis": "towards a neighbouring S", "isotope": "45Sc", "quadrupole_coupling_size_MHz": 8.01, "highest_NQR_line_MHz": 1.67}, "S1": {"Vzz_1e21_V_per_m2": -2.35, "asymmetry": 0.23, "isotope": "33S", "quadrupole_coupling_size_MHz": 3.94, "highest_NQR_line_MHz": 1.99}, "S2": {"Vzz_1e21_V_per_m2": -2.89, "asymmetry": 0.44, "isotope": "33S", "quadrupole_coupling_size_MHz": 4.85, "highest_NQR_line_MHz": 2.5}}}, "structure": {"cell": {"a": 6.975, "b": 9.511, "c": 6.353}, "sites": [["Ho", "4c", 0.1008, 0.25, 0.4585], ["Sc", "4a", 0, 0, 0], ["S", "4c", 0.4504, 0.25, 0.6467], ["S", "8d", 0.1843, 0.5722, 0.6761]], "relaxed_in": "r²SCAN", "starting_structure": "a calculated one from the Materials Project"}, "ground_state": {"method": "r²SCAN", "program": "our DFT code", "energy_above_hull_meV_per_atom": 9, "magnetic_order_without_4f_moments": "none"}, "notes_on_the_results": {"notes": ["In 10²¹ V/m², Vzz comes out as −15.3 (asymmetry 0.68) at Ho. That isn't given as a value, since the 4f electrons are frozen as a round shell, which leaves out their own gradient.", "The remaining notes are on the crystal's structure and ground state.", "The crystal's relaxation began in space group Pna2_1 with 20 atoms in the primitive cell, and ended within 0.03 Å of the higher symmetry of space group Pnma."]}, "run_times": {"this_property": ["Our DFT code, r²SCAN single point with electric field gradients (20 atoms, 96 k-points): 23 s on 4 vCPUs (AMD EPYC)."]}}